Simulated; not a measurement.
{"material": "amorphous Fe₆₉B₁₇Co₁₄", "nominal_atomic_percent": {"B": 17.0, "Co": 14.0, "Fe": 69.0}, "how_its_cells_were_made": "The learned potential PET-OMat-S 1.0 cooled 4 melts of about 100 atoms (starting temperature 2500 to 2800 K) at 69 to 77 K/ps, with its pressure corrected to DFT's, to 45% of their starting temperature, and then to 300 K in a few ps. VASP, in r²SCAN at one k-point, with collinear spin from a ferromagnetic start, then relaxed each glass's atoms and volume at 0 K. So fast a quench leaves more disorder than a real glass has, and the composition may really crystallise or unmix.", "cell": "Number 2 of 4. One cell's values scatter about the glass's.", "atoms_in_the_cell": {"B": 18, "Co": 14, "Fe": 71}, "structure": {"method": "A learned potential's quench, relaxed in r²SCAN by VASP.", "cubic_cell_side_angstrom": 10.308, "positions_angstrom": {"B": [[2.98, 2.36, 4.71], [1.15, 6.57, 9.22], [2.49, 7.53, 5.87], [5.11, 4.25, 6.49], [3.53, 6.53, 4.87], [6.75, 1.08, 1.06], [0.98, 0.29, 10.16], [5.42, 0.17, 4.64], [3.47, 1.1, 1.66], [0.02, 0.96, 1.17], [0.45, 5.38, 3.93], [5.36, 4.42, 0.26], [1.41, 8.3, 1.76], [7.46, 7.3, 10.28], [8.75, 3.46, 9.92], [3.99, 0.63, 8.21], [8.48, 0.87, 1.38], [9.79, 0.07, 5.26]], "Co": [[9.3, 2.36, 5.42], [4.97, 9.08, 3.21], [5.91, 0.88, 9.27], [5.45, 0.08, 6.81], [7.63, 9.46, 0.11], [7.29, 1.86, 7.25], [2.71, 2.5, 8.71], [9.36, 8.87, 6.62], [9.59, 0.96, 7.25], [2.12, 5.11, 8.3], [6.82, 4.71, 3.52], [1.86, 10.2, 1.66], [9.18, 5.16, 1.43], [6.65, 8.84, 5.31]], "Fe": [[7.19, 3.63, 5.57], [4.73, 6.54, 3.14], [4.03, 4.46, 4.64], [3.35, 0.87, 6.23], [0.09, 2.06, 9.3], [4.39, 4.49, 8.68], [8.33, 7.59, 1.81], [5.25, 1.46, 2.79], [7.12, 3.22, 1.13], [0.75, 9.52, 3.61], [4.25, 8.63, 5.37], [0.21, 7.01, 2.65], [1.62, 9.4, 5.76], [3.19, 0.36, 3.79], [9.75, 9.6, 8.98], [1.83, 2.16, 0.65], [7.39, 2.25, 3.31], [2.99, 4.24, 0.43], [8.17, 1.45, 9.61], [9.34, 0.81, 3.3], [6.77, 5.7, 1.37], [9.32, 3.67, 3.49], [1.12, 1.81, 3.03], [6.65, 3.54, 9.12], [4.97, 4.14, 2.3], [5.88, 6.29, 9.34], [1.76, 5.51, 5.9], [9.73, 7.23, 10.12], [9.92, 5.93, 7.72], [1.56, 8.62, 9.9], [8.21, 5.4, 9.54], [8.85, 3.54, 7.82], [3.48, 8.35, 1.29], [8.06, 6.9, 5.92], [9.58, 4.8, 5.67], [3.36, 8.95, 7.61], [3.39, 7.05, 9.18], [5.18, 2.27, 5.1], [3.22, 0.17, 9.98], [0.4, 4.49, 9.82], [1.16, 1.39, 5.44], [6.89, 5.27, 7.37], [7.18, 9.93, 2.74], [5.78, 6.04, 5.31], [5.04, 2.39, 7.64], [5.33, 8.9, 9.26], [4.28, 6.11, 0.88], [8.69, 6.03, 3.75], [1.33, 3.64, 4.59], [4.6, 2.37, 0.31], [5.92, 7.93, 1.23], [2.57, 5.56, 3.04], [1.01, 4.19, 2.05], [6.77, 7.44, 3.53], [1.59, 0.42, 8.09], [7.49, 9.87, 7.81], [5.82, 7.72, 7.25], [0.79, 3.34, 7.2], [7.62, 0.62, 5.27], [1.72, 6.38, 0.86], [3.11, 3.47, 6.55], [5.14, 10.15, 1.05], [1.19, 7.77, 7.59], [9.55, 2.75, 1.33], [0.3, 7.21, 5.17], [2.57, 8.02, 3.59], [9.8, 9.31, 1.41], [3.14, 2.91, 2.72], [3.97, 6.16, 6.9], [8.88, 8.67, 4.13], [7.97, 7.61, 8.35]]}}, "density": {"method": "The volume that VASP's r²SCAN gave after the learned potential's quench.", "known_error": "Against 31 measured amorphous metals it was 3% high on average, and its root-mean-square error in a change was 9%.", "g_per_cm3": 7.56}}